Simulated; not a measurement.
{"material": "amorphous B₀.₆Nb₀.₄O₁.₉ on InGaSb₂", "family": "amorphous insulators on silicon, germanium and other cubic channels", "design": {"channel": "InGaSb2", "host": "B", "guest": "Nb", "share": 0.4, "nitrogen": 0}, "what": "one periodic stack of amorphous B₀.₆Nb₀.₄O₁.₉ and InGaSb₂(001), with two interfaces", "formula": "Ga24In24Nb25B37O130Sb40", "method": "A stack is periodic, with two abrupt interfaces on InGaSb₂(001), and has no native oxide, interlayer, hydrogen or fixed charge. Both of the channel's faces end in Ga and In. The insulator has just enough extra anions to take the electrons of the faces' cut bonds. The channel is an unstrained, ordered cell of eight atoms, and not a random alloy. The insulator was melted and quenched between the faces by the learned potential PET-MAD, with every mass set to 25 u, under restraints that keep the channel whole, its back bonds free of anions, the anions apart and the film unpolarised. Then r²SCAN relaxed it for up to about eight steps at one k-point, with the channel's inner planes held, and lined up the two sides by the potentials at their atoms. The insulator's edges are medians over 6 cells of the glass alone, which PET-MAD quenched and r²SCAN relaxed. They are from PBE0 with 1/ε∞ of exact exchange, in one snapshot of PET-MAD's zero-point and 300 K vibrations. The channel's edges are HSE06's at r²SCAN's lattice, with the valence edge raised as spin–orbit coupling raises r²SCAN's. The code is our DFT code, but for the channel's lattice and spin–orbit shift and the glass's ε∞, which are VASP's.", "check_against_measurements": {"summary": "This method failed its check, against internal photoemission from one group on 12 channels and photoemission from seven groups on silicon. Between channels, a change in the insulator's conduction edge over the channel's valence edge was 0.68 eV off (root mean square), where 0.5 was allowed and predicting no change gives 0.70. A change of insulator was 0.69 eV off for electrons, against 0.64, and 0.87 for holes, against 0.92. Without silica, both were about twice as far off as predicting no change. Against internal photoemission, the conduction edges of insulators other than silica lay 0.5 eV too low on silicon, on average, and 0.5 eV too high on germanium. Barriers for holes were 0.7 eV too high on average, and Al₂O₃'s and HfO₂'s on silicon 0.9 to 2.3 eV too high. Nine of the alloy channels weren't compared, SiGe among them. The channel's gap, which the barrier for electrons subtracts, is unchecked, as are the density, the permittivity and the bonds.", "properties": {}}, "caveats": ["The potential feels no long-range field, and it sets where the ions near the interface end up, and so the interface's dipole. Melting eight pairs again in r²SCAN moved their mean barriers by up to 0.7 eV, and the standard errors leave that out.", "A stack has a gap if r²SCAN gives it over 0.3 eV at its one k-point. The others are averaged in, and the mean is unsound if they are the majority.", "By our own rule, a cell is partly crystallised if its cations' strongest Bragg peak is over half a perfect crystal's. Glassy ones have 0.15 to 0.4 of it, and some lie between.", "The hybrid's gaps of these glasses can miss those of real films by about 2 eV either way. Silica's is 9.9 eV against a measured 8.9 (Afanas'ev and Stesmans, 2000)."], "caution": "Some of these results are doubtful; see the notes after them.", "this_stack": {"electron_barrier_ev": 1.903, "hole_barrier_ev": 4.228, "r2scan_gap_at_one_k_point_ev": 1.051}, "mean_of_all_stacks": {"electron_barrier_ev": 1.807, "hole_barrier_ev": 4.324, "percent_with_a_gap": 90.0}, "partly_crystallised": false, "strongest_bragg_peak_of_the_cations": 0.125, "mean_atom_of_the_channel_faces": {"bonds_to_insulator_anions": 2.312, "bonds_to_insulator_cations": 0.062, "bonds_along_the_face": 0.0, "share_with_under_four_bonds": 0.0}, "largest_force_left_ev_angstrom": 0.119, "quench_ps": 14.4, "structure_from_learned_potential": {"lattice_angstrom": [[12.697, 0.0, 0.0], [0.0, 12.697, 0.0], [0.0, 0.0, 35.644]], "sites_fractional": [["Ga", 0.0145, 0.0249, 0.43], ["In", 0.2262, 0.2603, 0.4411], ["Ga", 0.0009, 0.4998, 0.4358], ["In", 0.2363, 0.7478, 0.4535], ["Ga", 0.5291, 0.0343, 0.4353], ["In", 0.7028, 0.2374, 0.4495], ["Ga", 0.4536, 0.4814, 0.4454], ["In", 0.6882, 0.7738, 0.4673], ["Sb", 0.1108, 0.3778, 0.3895], ["Sb", 0.3811, 0.1431, 0.3997], ["Sb", 0.1251, 0.8746, 0.3979], ["Sb", 0.378, 0.6395, 0.4021], ["Sb", 0.603, 0.3842, 0.4028], ["Sb", 0.8726, 0.1509, 0.4002], ["Sb", 0.6279, 0.8761, 0.4003], ["Sb", 0.8716, 0.6449, 0.409], ["Ga", 0.995, 0.2482, 0.3523], ["In", 0.2563, 0.0054, 0.3563], ["Ga", 0.9947, 0.7448, 0.3585], ["In", 0.257, 0.509, 0.3551], ["Ga", 0.5016, 0.2576, 0.3553], ["In", 0.7596, 0.006, 0.3566], ["Ga", 0.5037, 0.7533, 0.3571], ["In", 0.757, 0.51, 0.3601], ["Sb", 0.1164, 0.125, 0.3117], ["Sb", 0.3836, 0.375, 0.3117], ["Sb", 0.1164, 0.625, 0.3117], ["Sb", 0.3836, 0.875, 0.3117], ["Sb", 0.6164, 0.125, 0.3117], ["Sb", 0.8836, 0.375, 0.3117], ["Sb", 0.6164, 0.625, 0.3117], ["Sb", 0.8836, 0.875, 0.3117], ["Ga", 0.0, 0.0, 0.2672], ["In", 0.25, 0.25, 0.2672], ["Ga", 0.0, 0.5, 0.2672], ["In", 0.25, 0.75, 0.2672], ["Ga", 0.5, 0.0, 0.2672], ["In", 0.75, 0.25, 0.2672], ["Ga", 0.5, 0.5, 0.2672], ["In", 0.75, 0.75, 0.2672], ["Sb", 0.1164, 0.375, 0.2226], ["Sb", 0.3836, 0.125, 0.2226], ["Sb", 0.1164, 0.875, 0.2226], ["Sb", 0.3836, 0.625, 0.2226], ["Sb", 0.6164, 0.375, 0.2226], ["Sb", 0.8836, 0.125, 0.2226], ["Sb", 0.6164, 0.875, 0.2226], ["Sb", 0.8836, 0.625, 0.2226], ["Ga", 0.0, 0.25, 0.1781], ["In", 0.25, 0.0, 0.1781], ["Ga", 0.0, 0.75, 0.1781], ["In", 0.25, 0.5, 0.1781], ["Ga", 0.5, 0.25, 0.1781], ["In", 0.75, 0.0, 0.1781], ["Ga", 0.5, 0.75, 0.1781], ["In", 0.75, 0.5, 0.1781], ["Sb", 0.1164, 0.125, 0.1336], ["Sb", 0.3836, 0.375, 0.1336], ["Sb", 0.1164, 0.625, 0.1336], ["Sb", 0.3836, 0.875, 0.1336], ["Sb", 0.6164, 0.125, 0.1336], ["Sb", 0.8836, 0.375, 0.1336], ["Sb", 0.6164, 0.625, 0.1336], ["Sb", 0.8836, 0.875, 0.1336], ["Ga", 0.0023, 0.9945, 0.0888], ["In", 0.2602, 0.2406, 0.0895], ["Ga", 0.004, 0.4935, 0.0904], ["In", 0.2535, 0.7462, 0.0888], ["Ga", 0.5057, 0.9966, 0.0898], ["In", 0.7583, 0.2425, 0.0884], ["Ga", 0.5024, 0.4987, 0.0899], ["In", 0.7538, 0.7433, 0.087], ["Sb", 0.1315, 0.3753, 0.0475], ["Sb", 0.3852, 0.1078, 0.0448], ["Sb", 0.1227, 0.8699, 0.0429], ["Sb", 0.3854, 0.6201, 0.0448], ["Sb", 0.6176, 0.3702, 0.0493], ["Sb", 0.8946, 0.1164, 0.0425], ["Sb", 0.6242, 0.8793, 0.0445], ["Sb", 0.8862, 0.6061, 0.0452], ["Ga", 0.0639, 0.207, 0.0114], ["In", 0.2682, 0.9743, 0.9948], ["Ga", 0.0264, 0.7172, 0.0064], ["In", 0.2392, 0.5133, 0.999], ["Ga", 0.4924, 0.2522, 0.0086], ["In", 0.7716, 0.98, 0.9966], ["Ga", 0.483, 0.7707, 0.0065], ["In", 0.7625, 0.4651, 0.0014], ["O", 0.1086, 0.6124, 0.9806], ["B", 0.2154, 0.278, 0.6401], ["B", 0.5871, 0.224, 0.937], ["O", 0.0003, 0.05, 0.6491], ["O", 0.1082, 0.6468, 0.655], ["O", 0.0135, 0.2154, 0.8304], ["O", 0.136, 0.9222, 0.6531], ["B", 0.246, 0.9304, 0.7676], ["O", 0.3956, 0.52, 0.7016], ["B", 0.0466, 0.1573, 0.8003], ["O", 0.8077, 0.6367, 0.7667], ["Nb", 0.4571, 0.6525, 0.5188], ["Nb", 0.6123, 0.1403, 0.8435], ["B", 0.0425, 0.1431, 0.4939], ["O", 0.7634, 0.2507, 0.764], ["B", 0.137, 0.1845, 0.7396], ["B", 0.1089, 0.5806, 0.5592], ["O", 0.2246, 0.0167, 0.9316], ["O", 0.2981, 0.9257, 0.5565], ["O", 0.3493, 0.0371, 0.5059], ["B", 0.7753, 0.1801, 0.7937], ["O", 0.245, 0.0458, 0.6818], ["Nb", 0.4037, 0.4921, 0.6506], ["O", 0.2578, 0.8388, 0.9183], ["B", 0.9086, 0.6835, 0.8748], ["B", 0.3774, 0.2842, 0.6739], ["O", 0.728, 0.538, 0.5504], ["O", 0.2607, 0.2337, 0.6093], ["O", 0.2417, 0.9627, 0.8679], ["O", 0.7208, 0.4868, 0.9451], ["O", 0.0659, 0.8692, 0.8309], ["O", 0.1469, 0.3497, 0.4856], ["B", 0.4107, 0.8449, 0.7513], ["O", 0.7132, 0.9818, 0.7268], ["O", 0.5127, 0.7271, 0.9575], ["O", 0.1714, 0.1271, 0.9884], ["O", 0.909, 0.6017, 0.9001], ["Nb", 0.9165, 0.9462, 0.5128], ["O", 0.8719, 0.6872, 0.6919], ["O", 0.0017, 0.7058, 0.8579], ["O", 0.2373, 0.6448, 0.7021], ["O", 0.7318, 0.661, 0.6302], ["B", 0.2857, 0.133, 0.6974], ["Nb", 0.851, 0.7595, 0.6481], ["O", 0.3569, 0.4361, 0.8831], ["O", 0.1138, 0.7752, 0.4892], ["B", 0.3677, 0.9493, 0.4843], ["B", 0.2811, 0.7026, 0.82], ["O", 0.6057, 0.951, 0.5771], ["Nb", 0.4039, 0.3816, 0.934], ["O", 0.8195, 0.7423, 0.8722], ["O", 0.8528, 0.9087, 0.8045], ["B", 0.0311, 0.9403, 0.6512], ["Nb", 0.6031, 0.6656, 0.6069], ["O", 0.3177, 0.855, 0.4954], ["O", 0.5626, 0.378, 0.5593], ["B", 0.4826, 0.9917, 0.886], ["O", 0.4549, 0.9538, 0.8511], ["O", 0.3117, 0.6171, 0.4923], ["Nb", 0.9196, 0.2952, 0.9384], ["Nb", 0.3515, 0.6334, 0.7377], ["Nb", 0.7456, 0.1404, 0.7269], ["O", 0.4289, 0.9438, 0.4547], ["Nb", 0.2761, 0.5544, 0.8924], ["B", 0.7512, 0.1316, 0.9315], ["Nb", 0.5468, 0.9475, 0.6304], ["O", 0.5191, 0.2575, 0.6055], ["B", 0.0373, 0.3354, 0.4877], ["O", 0.0274, 0.6003, 0.738], ["O", 0.7958, 0.847, 0.6027], ["O", 0.9528, 0.6738, 0.6202], ["B", 0.2061, 0.6207, 0.6666], ["Nb", 0.0203, 0.5761, 0.9346], ["O", 0.8817, 0.861, 0.9882], ["O", 0.2672, 0.9635, 0.8034], ["O", 0.3764, 0.1801, 0.683], ["Nb", 0.7289, 0.8873, 0.561], ["O", 0.6264, 0.6215, 0.7729], ["O", 0.5019, 0.5349, 0.4901], ["B", 0.0205, 0.2359, 0.8675], ["O", 0.7392, 0.644, 0.4965], ["O", 0.7032, 0.7923, 0.7611], ["O", 0.0923, 0.5633, 0.5962], ["O", 0.6522, 0.8486, 0.8292], ["Nb", 0.617, 0.5883, 0.9476], ["B", 0.8063, 0.2953, 0.6182], ["O", 0.5192, 0.6118, 0.564], ["O", 0.4276, 0.7555, 0.7282], ["O", 0.0665, 0.6663, 0.5422], ["O", 0.3985, 0.3431, 0.9851], ["O", 0.4708, 0.3357, 0.6707], ["O", 0.6787, 0.2038, 0.9166], ["B", 0.2529, 0.1325, 0.5958], ["O", 0.6189, 0.1082, 0.4638], ["O", 0.2801, 0.571, 0.6428], ["O", 0.7254, 0.0402, 0.9469], ["O", 0.474, 0.8609, 0.7808], ["O", 0.7911, 0.7879, 0.9361], ["O", 0.0483, 0.2468, 0.9586], ["O", 0.3429, 0.657, 0.9183], ["O", 0.2898, 0.1159, 0.5606], ["O", 0.7172, 0.2947, 0.6412], ["Nb", 0.591, 0.2259, 0.6517], ["B", 0.2674, 0.9081, 0.8359], ["O", 0.2671, 0.6205, 0.8439], ["O", 0.0975, 0.1243, 0.4608], ["Nb", 0.4072, 0.7996, 0.9269], ["O", 0.2397, 0.1804, 0.7274], ["Nb", 0.989, 0.1842, 0.6664], ["O", 0.9008, 0.2648, 0.6317], ["O", 0.7536, 0.8562, 0.6772], ["B", 0.7596, 0.7326, 0.9046], ["O", 0.9614, 0.3111, 0.8851], ["O", 0.5221, 0.2279, 0.827], ["B", 0.6843, 0.9159, 0.6952], ["Nb", 0.5112, 0.8216, 0.8325], ["O", 0.2788, 0.6881, 0.7817], ["O", 0.6222, 0.1918, 0.7048], ["O", 0.4415, 0.9477, 0.9178], ["B", 0.7119, 0.6843, 0.7676], ["B", 0.0596, 0.7532, 0.5198], ["O", 0.624, 0.0356, 0.806], ["O", 0.0163, 0.0599, 0.5166], ["O", 0.6915, 0.7207, 0.5572], ["O", 0.5001, 0.6744, 0.8188], ["B", 0.4947, 0.3513, 0.5887], ["O", 0.7952, 0.0814, 0.7767], ["O", 0.1441, 0.9243, 0.7566], ["O", 0.1249, 0.5545, 0.8999], ["Nb", 0.7231, 0.9252, 0.7867], ["O", 0.8256, 0.0017, 0.5513], ["O", 0.3274, 0.4137, 0.4629], ["O", 0.6139, 0.0922, 0.6368], ["O", 0.9169, 0.9566, 0.4612], ["O", 0.4169, 0.9801, 0.6284], ["O", 0.2731, 0.4712, 0.9449], ["O", 0.4972, 0.4965, 0.9402], ["O", 0.0042, 0.2406, 0.5026], ["O", 0.2069, 0.0537, 0.6154], ["Nb", 0.931, 0.6928, 0.7424], ["B", 0.3204, 0.8381, 0.5352], ["Nb", 0.2212, 0.4982, 0.4895], ["O", 0.4511, 0.563, 0.7692], ["O", 0.7718, 0.8647, 0.5074], ["O", 0.755, 0.1942, 0.8301], ["O", 0.5086, 0.2813, 0.9197], ["O", 0.5546, 0.0694, 0.8875], ["B", 0.8751, 0.7923, 0.9596], ["O", 0.3759, 0.8511, 0.9823], ["B", 0.7218, 0.6388, 0.533], ["O", 0.0548, 0.1783, 0.7144], ["O", 0.1137, 0.2603, 0.6495], ["Nb", 0.0091, 0.9131, 0.7805], ["O", 0.9577, 0.8673, 0.6516], ["O", 0.3235, 0.9028, 0.7427], ["B", 0.0492, 0.6296, 0.6232], ["O", 0.9517, 0.855, 0.7374], ["O", 0.9687, 0.4085, 0.4754], ["O", 0.5805, 0.1958, 0.9734], ["O", 0.8531, 0.1612, 0.6938], ["O", 0.9759, 0.4491, 0.9486], ["O", 0.0063, 0.0612, 0.792], ["O", 0.5354, 0.7533, 0.4967], ["B", 0.2021, 0.0077, 0.6497], ["O", 0.6727, 0.6729, 0.9065], ["O", 0.1302, 0.5599, 0.4567], ["O", 0.8556, 0.1643, 0.9279], ["O", 0.2998, 0.8019, 0.8359], ["O", 0.2823, 0.2503, 0.9274], ["O", 0.4208, 0.4169, 0.6018], ["O", 0.6436, 0.6153, 0.9965], ["Nb", 0.7032, 0.3926, 0.5453], ["O", 0.353, 0.7458, 0.5476], ["O", 0.4872, 0.7743, 0.8833], ["O", 0.1192, 0.2025, 0.7765], ["O", 0.5481, 0.7911, 0.6197], ["Nb", 0.175, 0.1646, 0.9336], ["B", 0.5277, 0.6195, 0.7875], ["B", 0.0209, 0.7723, 0.8289], ["O", 0.9849, 0.8282, 0.5322], ["O", 0.8381, 0.3257, 0.9789], ["B", 0.242, 0.9365, 0.9048], ["O", 0.2853, 0.3376, 0.6632], ["O", 0.5823, 0.9274, 0.6827], ["O", 0.7215, 0.3297, 0.5009], ["O", 0.1696, 0.5079, 0.5397], ["O", 0.9592, 0.7199, 0.9579], ["B", 0.31, 0.025, 0.5417], ["O", 0.5226, 0.5733, 0.6399], ["O", 0.9924, 0.7483, 0.793], ["O", 0.7911, 0.3273, 0.5817], ["O", 0.0928, 0.1785, 0.8894]]}, "structure_after_r2scan": {"lattice_angstrom": [[12.697, 0.0, 0.0], [0.0, 12.697, 0.0], [0.0, 0.0, 35.644]], "sites_fractional": [["Ga", 0.0033, 0.0256, 0.4328], ["In", 0.2437, 0.2798, 0.4399], ["Ga", 0.0042, 0.5046, 0.4344], ["In", 0.2277, 0.7506, 0.4532], ["Ga", 0.5295, 0.036, 0.4346], ["In", 0.6992, 0.2386, 0.4482], ["Ga", 0.453, 0.4866, 0.4453], ["In", 0.6868, 0.7766, 0.4683], ["Sb", 0.1109, 0.3782, 0.3892], ["Sb", 0.3821, 0.145, 0.3995], ["Sb", 0.1159, 0.8774, 0.4], ["Sb", 0.3757, 0.6443, 0.4033], ["Sb", 0.6004, 0.3871, 0.4026], ["Sb", 0.8692, 0.153, 0.4003], ["Sb", 0.6264, 0.876, 0.4003], ["Sb", 0.8721, 0.6487, 0.4096], ["Ga", 0.9943, 0.2472, 0.3521], ["In", 0.2538, 0.0034, 0.3576], ["Ga", 0.9938, 0.745, 0.3578], ["In", 0.2588, 0.5111, 0.3552], ["Ga", 0.5024, 0.2585, 0.3547], ["In", 0.7593, 0.0054, 0.3568], ["Ga", 0.503, 0.7533, 0.3568], ["In", 0.758, 0.5115, 0.3605], ["Sb", 0.1164, 0.125, 0.3117], ["Sb", 0.3836, 0.375, 0.3117], ["Sb", 0.1164, 0.625, 0.3117], ["Sb", 0.3836, 0.875, 0.3117], ["Sb", 0.6164, 0.125, 0.3117], ["Sb", 0.8836, 0.375, 0.3117], ["Sb", 0.6164, 0.625, 0.3117], ["Sb", 0.8836, 0.875, 0.3117], ["Ga", 0.0, 0.0, 0.2672], ["In", 0.25, 0.25, 0.2672], ["Ga", 0.0, 0.5, 0.2672], ["In", 0.25, 0.75, 0.2672], ["Ga", 0.5, 0.0, 0.2672], ["In", 0.75, 0.25, 0.2672], ["Ga", 0.5, 0.5, 0.2672], ["In", 0.75, 0.75, 0.2672], ["Sb", 0.1164, 0.375, 0.2226], ["Sb", 0.3836, 0.125, 0.2226], ["Sb", 0.1164, 0.875, 0.2226], ["Sb", 0.3836, 0.625, 0.2226], ["Sb", 0.6164, 0.375, 0.2226], ["Sb", 0.8836, 0.125, 0.2226], ["Sb", 0.6164, 0.875, 0.2226], ["Sb", 0.8836, 0.625, 0.2226], ["Ga", 0.0, 0.25, 0.1781], ["In", 0.25, 0.0, 0.1781], ["Ga", 0.0, 0.75, 0.1781], ["In", 0.25, 0.5, 0.1781], ["Ga", 0.5, 0.25, 0.1781], ["In", 0.75, 0.0, 0.1781], ["Ga", 0.5, 0.75, 0.1781], ["In", 0.75, 0.5, 0.1781], ["Sb", 0.1164, 0.125, 0.1336], ["Sb", 0.3836, 0.375, 0.1336], ["Sb", 0.1164, 0.625, 0.1336], ["Sb", 0.3836, 0.875, 0.1336], ["Sb", 0.6164, 0.125, 0.1336], ["Sb", 0.8836, 0.375, 0.1336], ["Sb", 0.6164, 0.625, 0.1336], ["Sb", 0.8836, 0.875, 0.1336], ["Ga", 0.001, 0.9948, 0.0887], ["In", 0.2604, 0.241, 0.0889], ["Ga", 0.0035, 0.4938, 0.0908], ["In", 0.2528, 0.747, 0.089], ["Ga", 0.5051, 0.9965, 0.0893], ["In", 0.7568, 0.244, 0.0889], ["Ga", 0.5022, 0.4974, 0.09], ["In", 0.7522, 0.7459, 0.087], ["Sb", 0.1285, 0.3757, 0.047], ["Sb", 0.3856, 0.1077, 0.0432], ["Sb", 0.1206, 0.8701, 0.0428], ["Sb", 0.383, 0.6179, 0.0448], ["Sb", 0.6174, 0.37, 0.0484], ["Sb", 0.8888, 0.1158, 0.0427], ["Sb", 0.6213, 0.8788, 0.0428], ["Sb", 0.8843, 0.6065, 0.0456], ["Ga", 0.0546, 0.2098, 0.0123], ["In", 0.2643, 0.9739, 0.9953], ["Ga", 0.0255, 0.7158, 0.0075], ["In", 0.2357, 0.5135, 0.9987], ["Ga", 0.4968, 0.2495, 0.0068], ["In", 0.7656, 0.984, 0.9952], ["Ga", 0.48, 0.7661, 0.0063], ["In", 0.7577, 0.4719, 0.0011], ["O", 0.1065, 0.6137, 0.9798], ["B", 0.1947, 0.276, 0.6367], ["B", 0.5793, 0.2176, 0.9334], ["O", 0.9836, 0.0517, 0.6496], ["O", 0.0914, 0.6459, 0.6548], ["O", 0.0098, 0.222, 0.8319], ["O", 0.1156, 0.921, 0.648], ["B", 0.2313, 0.9392, 0.7703], ["O", 0.3751, 0.5187, 0.7009], ["B", 0.0315, 0.171, 0.7994], ["O", 0.7984, 0.65, 0.7719], ["Nb", 0.4593, 0.6507, 0.5193], ["Nb", 0.5952, 0.1509, 0.849], ["B", 0.0267, 0.1495, 0.495], ["O", 0.7455, 0.2558, 0.7627], ["B", 0.119, 0.192, 0.7383], ["B", 0.081, 0.584, 0.5588], ["O", 0.2107, 0.0117, 0.9345], ["O", 0.2951, 0.9234, 0.5554], ["O", 0.3579, 0.0331, 0.5062], ["B", 0.7524, 0.1891, 0.7939], ["O", 0.2183, 0.0454, 0.6792], ["Nb", 0.3868, 0.4926, 0.6503], ["O", 0.24, 0.8316, 0.9225], ["B", 0.9047, 0.7032, 0.8778], ["B", 0.3553, 0.2823, 0.671], ["O", 0.7235, 0.5379, 0.5507], ["O", 0.2409, 0.2325, 0.6059], ["O", 0.2235, 0.9542, 0.8713], ["O", 0.7199, 0.4944, 0.9443], ["O", 0.0459, 0.8986, 0.8315], ["O", 0.1507, 0.3544, 0.4861], ["B", 0.3933, 0.8488, 0.7527], ["O", 0.69, 0.9867, 0.7284], ["O", 0.5033, 0.7238, 0.9568], ["O", 0.1628, 0.1302, 0.9899], ["O", 0.9091, 0.6142, 0.8994], ["Nb", 0.9007, 0.9507, 0.5145], ["O", 0.8627, 0.6889, 0.6958], ["O", 0.9955, 0.7348, 0.8611], ["O", 0.223, 0.6483, 0.7007], ["O", 0.7176, 0.6565, 0.6345], ["B", 0.2624, 0.1316, 0.6945], ["Nb", 0.8329, 0.7584, 0.652], ["O", 0.3469, 0.4287, 0.8825], ["O", 0.1308, 0.7639, 0.4986], ["B", 0.3733, 0.9458, 0.4839], ["B", 0.2625, 0.6956, 0.8201], ["O", 0.588, 0.9529, 0.577], ["Nb", 0.399, 0.3788, 0.9336], ["O", 0.8141, 0.7595, 0.8772], ["O", 0.8364, 0.9196, 0.8053], ["B", 0.0114, 0.9414, 0.6503], ["Nb", 0.592, 0.6638, 0.6089], ["O", 0.3219, 0.852, 0.4946], ["O", 0.5498, 0.3809, 0.5584], ["B", 0.4504, 0.9908, 0.8849], ["O", 0.4312, 0.9454, 0.8505], ["O", 0.3165, 0.6098, 0.4952], ["Nb", 0.9121, 0.3006, 0.9391], ["Nb", 0.3353, 0.6374, 0.7371], ["Nb", 0.724, 0.1446, 0.7266], ["O", 0.4323, 0.9415, 0.4538], ["Nb", 0.2668, 0.5474, 0.8912], ["B", 0.7454, 0.127, 0.9271], ["Nb", 0.5306, 0.9457, 0.6298], ["O", 0.5026, 0.26, 0.6041], ["B", 0.0404, 0.3428, 0.4878], ["O", 0.0172, 0.6122, 0.7433], ["O", 0.762, 0.8495, 0.6102], ["O", 0.933, 0.6744, 0.6223], ["B", 0.1908, 0.6216, 0.6655], ["Nb", 0.0136, 0.5795, 0.9353], ["O", 0.8796, 0.8683, 0.9882], ["O", 0.2525, 0.9584, 0.807], ["O", 0.3527, 0.1776, 0.6794], ["Nb", 0.7146, 0.8878, 0.5645], ["O", 0.6159, 0.632, 0.7758], ["O", 0.5067, 0.5349, 0.4901], ["B", 0.0177, 0.2423, 0.8691], ["O", 0.7426, 0.6507, 0.4987], ["O", 0.6906, 0.8018, 0.7625], ["O", 0.0693, 0.563, 0.596], ["O", 0.6397, 0.8464, 0.8309], ["Nb", 0.6095, 0.5892, 0.9465], ["B", 0.7869, 0.2968, 0.6182], ["O", 0.5181, 0.6074, 0.5653], ["O", 0.4056, 0.7624, 0.7278], ["O", 0.0285, 0.6688, 0.5445], ["O", 0.4004, 0.3402, 0.9844], ["O", 0.4486, 0.3346, 0.6697], ["O", 0.6634, 0.1875, 0.9095], ["B", 0.2414, 0.1308, 0.5929], ["O", 0.6204, 0.1079, 0.4636], ["O", 0.2635, 0.5715, 0.6415], ["O", 0.7273, 0.0343, 0.9427], ["O", 0.459, 0.858, 0.7819], ["O", 0.7787, 0.7786, 0.9422], ["O", 0.0376, 0.2456, 0.9595], ["O", 0.3339, 0.6528, 0.916], ["O", 0.2875, 0.1136, 0.559], ["O", 0.698, 0.298, 0.641], ["Nb", 0.5713, 0.2275, 0.6506], ["B", 0.2471, 0.9007, 0.8388], ["O", 0.2561, 0.6083, 0.842], ["O", 0.08, 0.1213, 0.4632], ["Nb", 0.3918, 0.7944, 0.9282], ["O", 0.2196, 0.1799, 0.7249], ["Nb", 0.969, 0.1865, 0.6662], ["O", 0.8816, 0.2677, 0.6323], ["O", 0.7384, 0.8501, 0.6839], ["B", 0.75, 0.7371, 0.9078], ["O", 0.9611, 0.3193, 0.8864], ["O", 0.5094, 0.234, 0.8278], ["B", 0.6676, 0.9161, 0.6976], ["Nb", 0.4995, 0.8178, 0.8341], ["O", 0.2634, 0.6862, 0.7813], ["O", 0.6017, 0.195, 0.7038], ["O", 0.4142, 0.9437, 0.9171], ["B", 0.7007, 0.6957, 0.7708], ["B", 0.0525, 0.7543, 0.5226], ["O", 0.6098, 0.0375, 0.8144], ["O", 0.9868, 0.073, 0.5186], ["O", 0.6884, 0.7199, 0.56], ["O", 0.4792, 0.6713, 0.8197], ["B", 0.4808, 0.3549, 0.5875], ["O", 0.7659, 0.0882, 0.7776], ["O", 0.1294, 0.9467, 0.7587], ["O", 0.1177, 0.5502, 0.9006], ["Nb", 0.7047, 0.9345, 0.7894], ["O", 0.8162, 0.9947, 0.5586], ["O", 0.3275, 0.4181, 0.4623], ["O", 0.5926, 0.0944, 0.6362], ["O", 0.9037, 0.955, 0.4629], ["O", 0.4, 0.9755, 0.6295], ["O", 0.2704, 0.4687, 0.9449], ["O", 0.4936, 0.4931, 0.9381], ["O", 0.0032, 0.2516, 0.5037], ["O", 0.1952, 0.0511, 0.612], ["Nb", 0.9203, 0.7047, 0.7466], ["B", 0.3205, 0.8356, 0.5343], ["Nb", 0.2155, 0.5041, 0.4902], ["O", 0.4435, 0.5709, 0.7656], ["O", 0.7578, 0.8721, 0.51], ["O", 0.7354, 0.2065, 0.83], ["O", 0.5034, 0.2791, 0.9174], ["O", 0.509, 0.0781, 0.8868], ["B", 0.869, 0.7929, 0.9623], ["O", 0.3698, 0.8466, 0.9829], ["B", 0.7206, 0.641, 0.5349], ["O", 0.0345, 0.1906, 0.7139], ["O", 0.0939, 0.2576, 0.6463], ["Nb", 0.992, 0.9329, 0.7808], ["O", 0.9364, 0.8702, 0.6528], ["O", 0.308, 0.9116, 0.7451], ["B", 0.0292, 0.629, 0.6236], ["O", 0.9382, 0.8658, 0.7385], ["O", 0.9745, 0.4176, 0.475], ["O", 0.5832, 0.1941, 0.9702], ["O", 0.8337, 0.157, 0.6937], ["O", 0.9639, 0.4539, 0.949], ["O", 0.9792, 0.0821, 0.7883], ["O", 0.5364, 0.753, 0.4977], ["B", 0.1825, 0.0063, 0.6459], ["O", 0.6634, 0.6772, 0.9056], ["O", 0.1359, 0.5684, 0.4545], ["O", 0.8423, 0.1745, 0.9251], ["O", 0.2667, 0.7923, 0.8381], ["O", 0.2765, 0.246, 0.9298], ["O", 0.4062, 0.4204, 0.6005], ["O", 0.6328, 0.6123, 0.9959], ["Nb", 0.6911, 0.3947, 0.5444], ["O", 0.3557, 0.7451, 0.5477], ["O", 0.4769, 0.7747, 0.8845], ["O", 0.1062, 0.2117, 0.7754], ["O", 0.5328, 0.7887, 0.6195], ["Nb", 0.1672, 0.1626, 0.9355], ["B", 0.5143, 0.625, 0.7875], ["B", 0.0097, 0.7975, 0.8309], ["O", 0.9846, 0.8401, 0.5296], ["O", 0.83, 0.329, 0.9794], ["B", 0.2264, 0.9294, 0.9084], ["O", 0.2644, 0.336, 0.6599], ["O", 0.5692, 0.9277, 0.6818], ["O", 0.7117, 0.3323, 0.5004], ["O", 0.1441, 0.5201, 0.5372], ["O", 0.9543, 0.7221, 0.9598], ["B", 0.3115, 0.0221, 0.5409], ["O", 0.5061, 0.5739, 0.6412], ["O", 0.9874, 0.7657, 0.7952], ["O", 0.7735, 0.3256, 0.5814], ["O", 0.0884, 0.1827, 0.8907]]}, "definitions": "The barrier for holes is the channel's valence edge less the insulator's, and that for electrons is the insulator's conduction edge less the channel's. By our own rule, the glass's valence edge passes over one filled level for every 20 anions, which in oxides usually puts it 0.2 to 0.7 eV under the highest, and with nitrogen can put it further. Its conduction edge passes over up to as many empty levels that are spread over fewer than ten atoms.", "notes_on_the_results": {"caveats": ["The channel has next to no gap in this calculation, and any that the real one has would lower the barrier for electrons."]}, "run_times": ["r²SCAN and HSE06 on the channel's crystal in our DFT code (8 atoms): 296 s on 16 vCPUs (Intel Xeon).", "melt, quench and vibrations of the glass with PET-MAD, 6 runs (116 atoms): 2,376 to 4,167 s each on 4 vCPUs (AMD EPYC).", "r²SCAN relaxation of the glass in our DFT code, 6 runs (116 atoms): 283 to 1,138 s each on 16 vCPUs (AMD EPYC, Intel Xeon).", "levels of the glass in our DFT code, once with HSE06 and twice with dielectric-dependent PBE0, 6 runs (116 atoms): 295 to 1,042 s each on 16 vCPUs (AMD EPYC, Intel Xeon).", "melt and quench of the insulator on the channel with PET-MAD, 10 runs (280 atoms): 1,260 to 12,471 s each on 16 vCPUs (AMD EPYC).", "r²SCAN relaxation of the stack in our DFT code, 10 runs (280 atoms): 520 to 901 s each on 16 vCPUs (AMD EPYC, Intel Xeon)."]}